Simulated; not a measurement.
{"formula": "In6BrCl5", "space_group": "C2/m", "property": "Bader charges", "method": {"name": "r²SCAN+rVV10, with Bader's analysis of the density", "program": "our DFT code", "known_error": "In our tests on over 100 crystals, our DFT code's and VASP's mean charges of an element differed by 0.01 e in the median, and by about 0.3 e at most, in perchlorates, where our DFT code's match a calculation with all the electrons."}, "notes": ["A Bader charge is not an oxidation state: in a salt it's usually smaller, and in an alloy it also counts how the atoms share the space.", "Our own script averages the atoms' charges, and gives any maximum of the density on a bond between two like atoms of a non-metal or metalloid to those atoms."], "caution": "The crystal's structure or ground state is in some doubt; see the notes after the results.", "structure": {"cell": {"a": 8.181, "b": 14.925, "c": 6.5, "beta": 116.57}, "sites": [["In", "4i", 0.2781, 0, 0.7994], ["In", "8j", 0.2326, 0.3285, 0.7002], ["Br", "2a", 0, 0, 0], ["Cl", "2d", 0, 0.5, 0.5], ["Cl", "4g", 0, 0.3007, 0], ["Cl", "4h", 0, 0.1292, 0.5]], "relaxed_in": "r²SCAN+rVV10", "starting_structure": "a calculated one from the Alexandria database"}, "values": {"mean_charges_e": {"In": 0.75, "Br": -0.69, "Cl": -0.76}, "mean_basin_volumes_Å3": {"In": 28.1, "Br": 34.8, "Cl": 30.3}}, "ground_state": {"method": "r²SCAN+rVV10", "program": "our DFT code", "energy_above_hull_meV_per_atom": 71, "magnetic_order": "none"}, "notes_on_the_results": {"notes": ["The remaining notes are on the crystal's structure and ground state.", "The crystal's relaxation moved far from the starting structure.", "At its size, the gap in r²SCAN+rVV10 is typically 20 to 40% too narrow, by our tests, and can be under half the real one."]}, "run_times": {"this_property": ["Our DFT code, r²SCAN+rVV10 single point with Bader charges (12 atoms, 105 k-points): 17 s on 16 vCPUs (Intel Xeon)."]}}